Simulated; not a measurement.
{"fragment": "Co(iPr-dad)2", "formula": "CoC16H32N4", "covered_by": "iPr-dad*, 1 in the cell, or 0.6 a nm²", "abbreviations": {"iPr-dad": "1,4-diisopropyl-1,4-diazabutadiene, C8H16N2"}, "face": "CoSi(100)", "about": "Part of a network of reactions for the thermal atomic layer deposition of CoSi on itself. The slab was cut from the crystal at rev-vdW-DF2's lattice (a = 4.419 Å), and is 7.5 Å thick, with its lowest 50% of atoms held and Co and Si outermost. In rev-vdW-DF2 it had the lowest surface energy, by only 1 to 3%, of 29 endings of 6 low-index faces that aren't polar, each in its smallest cell, at chemical potentials midway between those of the film's equilibria with its two neighbouring solids. In rev-vdW-DF2's tests of this slab with Cl, CO and an adatom, a finer k-mesh than the energies' moved an energy of adsorption by up to 0.008 eV (0.5%), a wider cell (where the site was the same) by 0.005 eV (0.3%), and more held layers by 0.01 eV (0.7%), where the percentages are of those energies' mean size. The clean slab has no moment in rev-vdW-DF2, but r²SCAN+rVV10 has a magnetic state that is 20 meV an atom lower, which isn't used.", "method": "Plane-wave PAW DFT in our DFT code. rev-vdW-DF2 made the structures and vibrations, from starts that learned potentials proposed, and r²SCAN+rVV10, optB88-vdW and RPBE are single points on those structures. optB88-vdW is close kin to rev-vdW-DF2, so their agreement shows little. RPBE has no dispersion, so it binds large fragments too weakly, to the slab and to each other. A star marks what is adsorbed. Energies are electronic, with no zero-point energy unless they say so. PET-MAD ran with D3 dispersion. The slab is Co64Si64, with its lowest 64 atoms held, in a cell of 1.56 nm² by 32.5 Å, with a dipole correction. Its k-mesh is 2×2 shifted for structures and 2×2 shifted for energies, which are extrapolated from a Gaussian smearing of 0.2 eV. Each energy had a search for lower electronic states. rev-vdW-DF2's also tested for a magnet, and the other methods have spin only where it found one. In a bond or a structure the slab's atoms are marked (s) and the layer's (l), and z is from the slab's highest atom under the layer alone. Atoms count as bonded within 1.22 times the sum of their covalent radii plus 0.1 Å, and hollows of different stacking aren't told apart. Wavenumbers are with the slab held still, so by the reduced mass the stretch of a bond to one of its atoms is too low, by up to about half where that atom is much the lighter. The layer is held still too, so the stretch of a heavy atom's bond to one of its light atoms can be several times too low. The layer's copies are spectators, and whatever the equation names is added to them. Every structure has that same count, which stay whole on the slab but are arranged anew, and its energy is taken against the layer alone, as its own search arranged it, which needn't be the lowest way. What is added can squeeze the spectators into the rest of a small cell, which can cost more than on a wide face at this coverage. Only a metal atom that is added, bare or in a complex, may bond to spectators, and not if one of its ligands is their like. Any other bond to one counts as another species, and so as another step. Whether such a layer would form, or last at a process's temperature, isn't tested here.", "the_layer_alone_in_rev-vdW-DF2": {"copies_by_their_bonds": {"C to 1 Co; C to 1 Co and 1 Si; N to 1 Co and 1 Si; N to 1 Si": 1}}, "known_errors": ["Against 9 binding energies of H, O and small molecules on Ru, Rh and Ir, derived from measurements, the mean absolute error was 0.33 eV (29% of the mean size) in rev-vdW-DF2, 0.49 (43%) in r²SCAN+rVV10, 0.33 (29%) in optB88-vdW and 0.29 (25%) in RPBE. In rev-vdW-DF2, all of them were too strong. RPBE's error is mostly that of NH₃ and two alkanes, which it binds too weakly or not at all. In rev-vdW-DF2, 7 differences between them of over 0.2 eV (0.61 on average) were 25% off, and 100% had the right sign. So rev-vdW-DF2 missed our pass mark (0.2 eV and 25%, with differences under 50% off and 85% right in sign). Trends between faces are barely tested. No measured case had a halogen, a precursor or a large ligand, or was on Mo or a compound.", "In all 26 whole reactions that were checked against tabulated enthalpies (of metal halides, carbonyls and RuO₄), all four methods put the way from the gaseous precursor to the film too far uphill, by a mean 1.6 to 1.9 eV a molecule (47% to 57% of the mean size). Their spread doesn't show this error, and how it's shared among the steps is unknown.", "That check is of clean faces. Among spectators only two values were checked, water's binding among O on Ru and CO's barrier to burning among O on Rh (with 0.44 of a layer, against the measured 0.5), and the mean absolute error was 0.18 eV (20% of the mean size) in rev-vdW-DF2, 0.33 (37%) in r²SCAN+rVV10, 0.18 (21%) in optB88-vdW and 0.27 (30%) in RPBE. These are too few for a pass.", "A lower arrangement may exist. A fragment that is no step's reactant has seldom had such a start.", "Of 161 random states and tops on covered faces, a search twice as long from another seed found one lower by over 0.1 eV for 29 (18%), by 1.12 eV at most, and only a higher one for 25. It found one for 1 of the 2 that had none.", "In 14 random cases with no spin in the narrower cells, VASP's r²SCAN+rVV10 gave the saddles' heights over their two ends within 0.008 eV of this program's on average (1.0% of their mean size), and 0.04 eV at worst."], "search": "The learned potential PET-MAD relaxed 56 starts, and then 32 changes to the lowest. The starts brought the free molecule down onto the layer or into a hole in it, or took its poses from the clean face, so a lower form may lie behind a barrier. Another learned potential relaxed the lowest again. DFT relaxed 6 of the proposed structures. The given state is from one that was taken from the path of a step.", "reaction": "Co(iPr-dad)2(g) → Co(iPr-dad)2*", "its_energy_eV": {"covered": {"rev-vdW-DF2": -1.78, "r²SCAN+rVV10": -1.44, "optB88-vdW": -2.25, "RPBE": 1.09, "range": "3.34 eV, 204% of their mean size (0.81 eV without RPBE)", "signs": "differ, but only by RPBE's"}, "clean": {"rev-vdW-DF2": -2.17, "r²SCAN+rVV10": -2.12, "optB88-vdW": -2.29, "RPBE": 0.75}}, "rise_from_the_clean_face_eV": {"rev-vdW-DF2": 0.38, "r²SCAN+rVV10": 0.68, "optB88-vdW": 0.03, "RPBE": 0.34, "range": "0.65 eV, 182% of their mean size (0.65 eV without RPBE)", "signs": "too near zero to tell"}, "in_rev-vdW-DF2": {"bonded": "C to 1 Co", "bonded_on_the_clean_face": "H to 1 Co; N to 1 Si; C to 1 Co", "bonds_to_the_slab_Å": {"C13–Co(s)": [2.2]}, "own_bonds_Å": {"C2–C6": 1.53, "C6–C8": 1.52, "Co1–N12": 1.83, "C6–N12": 1.47, "N12–C13": 1.39, "C13–C15": 1.43, "Co1–N17": 1.9, "C15–N17": 1.32, "N17–C18": 1.47, "C18–C20": 1.52, "C18–C24": 1.53, "C28–C32": 1.53, "C32–C34": 1.53, "Co1–N38": 1.85, "C32–N38": 1.47, "N38–C39": 1.34, "C39–C41": 1.39, "Co1–N43": 1.87, "C41–N43": 1.34, "N43–C44": 1.48, "C44–C46": 1.53, "C44–C50": 1.52}, "bader_charge_e": -0.02, "bader_charges_e": {"Co1": 1.0, "C2": 0.02, "C6": 0.34, "C8": 0.01, "N12": -0.99, "C13": 0.24, "C15": 0.51, "N17": -1.11, "C18": 0.35, "C20": 0.01, "C24": 0.02, "C28": 0.02, "C32": 0.34, "C34": 0.01, "N38": -1.04, "C39": 0.44, "C41": 0.44, "N43": -1.05, "C44": 0.35, "C46": 0.03, "C50": 0.03}, "work_function_eV": {"the_layer_alone": 3.91, "with_it": 3.5}, "moment_of_the_cell_μB": {"the_layer_alone": 0.19, "with_it": 0.56}, "wavenumbers_cm-1": "42 48 55 59 68 71 73 80 82 101 102 104 114 126 140 148 161 169 177 206 215 224 232 237 241 249 257 267 277 278 287 297 312 327 340 372 387 394 397 426 436 469 476 479 501 510 521 529 564 592 607 618 680 687 720 805 810 827 835 863 865 901 902 903 913 914 917 922 923 937 941 992 1004 1050 1061 1093 1100 1104 1108 1113 1120 1121 1134 1147 1149 1162 1164 1170 1206 1253 1255 1267 1281 1289 1293 1296 1300 1317 1326 1333 1337 1341 1344 1348 1351 1355 1358 1362 1365 1419 1421 1421 1424 1427 1428 1431 1435 1435 1436 1441 1443 1447 1449 1454 1455 1469 1484 2690 2822 2825 2878 2883 2925 2929 2929 2936 2945 2947 2955 2977 2982 2993 2994 2996 2999 3007 3008 3010 3010 3013 3016 3018 3021 3023 3028 3032 3056 3066 3097", "to_the_nearest_spectators_Å": ["H14–H(l) 2.10"], "structure_Å": "Co1 0.00 0.00 4.17; C2 1.36 3.37 3.95; H3 2.16 4.11 3.83; H4 1.39 2.99 4.99; H5 0.40 3.89 3.80; C6 1.54 2.22 2.95; H7 1.59 2.67 1.94; C8 2.85 1.49 3.20; H9 2.86 1.05 4.21; H10 3.69 2.20 3.12; H11 3.01 0.70 2.46; N12 0.37 1.33 2.97; C13 -0.74 1.80 2.27; H14 -0.82 2.88 2.11; C15 -1.92 1.06 2.61; H16 -2.90 1.33 2.21; N17 -1.75 0.05 3.43; C18 -2.85 -0.85 3.82; H19 -3.23 -0.48 4.80; C20 -4.02 -0.85 2.84; H21 -4.50 0.13 2.72; H22 -4.78 -1.58 3.16; H23 -3.63 -1.19 1.84; C24 -2.32 -2.26 4.02; H25 -3.11 -2.91 4.43; H26 -1.99 -2.68 3.05; H27 -1.46 -2.27 4.71; C28 1.45 -3.17 3.18; H29 1.52 -3.78 4.10; H30 0.39 -3.01 2.95; H31 1.88 -3.74 2.34; C32 2.16 -1.83 3.37; H33 2.02 -1.24 2.43; C34 3.67 -1.98 3.60; H35 4.13 -1.01 3.84; H36 3.89 -2.69 4.42; H37 4.15 -2.36 2.69; N38 1.49 -1.08 4.44; C39 1.70 -1.44 5.71; H40 2.48 -2.16 5.99; C41 0.83 -0.84 6.61; H42 0.91 -0.93 7.70; N43 -0.13 -0.10 6.04; C44 -1.01 0.65 6.95; H45 -0.38 1.03 7.77; C46 -2.07 -0.28 7.56; H47 -2.70 0.28 8.27; H48 -1.60 -1.12 8.08; H49 -2.73 -0.69 6.78; C50 -1.64 1.86 6.26; H51 -2.33 1.55 5.46; H52 -2.21 2.45 7.00; H53 -0.87 2.50 5.82; Co(s) -0.75 1.75 0.08; H(l) -1.85 4.71 1.95"}, "doubts": ["Some of these results are doubtful; see the notes after them."], "notes_on_the_results": {"doubts": ["Co(iPr-dad)2* has a moment, but r²SCAN+rVV10 would make the whole slab a magnet. So that method ran without spin, and its energy includes rev-vdW-DF2's change with spin, of -0.04 eV.", "Co(iPr-dad)2* on the clean face has a moment, but r²SCAN+rVV10 would make the whole slab a magnet. So that method ran without spin, and its energy includes rev-vdW-DF2's change with spin, of -0.00 eV.", "The layer alone has a moment, but r²SCAN+rVV10 would make the whole slab a magnet. So that method ran without spin, and its energy includes rev-vdW-DF2's change with spin, of -0.00 eV."]}, "run_times": ["a search for a fragment's layers with the learned potential PET-MAD (284 atoms): 8,229 s on 16 vCPUs (AMD EPYC).", "anneals by molecular dynamics, and relaxations with a learned potential, and not DFT (154 atoms): 117 s on one shared H100.", "relaxations with a learned potential, and not DFT, 2 runs (154 to 207 atoms): 2 to 3 s each on one shared H100.", "rev-vdW-DF2 relaxation of a slab in our DFT code, 11 runs (154 to 207 atoms): 309 to 9,046 s each on 16 vCPUs (AMD EPYC, Intel Xeon).", "rev-vdW-DF2 single point on a slab in our DFT code, with a search for lower electronic states, 5 runs (154 to 207 atoms): 119 to 2,234 s each on 16 vCPUs (AMD EPYC, Intel Xeon).", "a search for a fragment's poses with the learned potential PET-MAD (181 atoms): 3,180 s on 16 vCPUs (Intel Xeon).", "a search for a fragment's poses among spectators with the learned potential PET-MAD (207 atoms): 1,545 s on 16 vCPUs (Intel Xeon).", "r²SCAN+rVV10 single point on a slab in our DFT code, with a search for lower electronic states, 2 runs (154 to 207 atoms): 329 to 357 s each on 16 vCPUs (AMD EPYC).", "optB88-vdW single point on a slab in our DFT code, with a search for lower electronic states, 2 runs (154 to 207 atoms): 1,253 to 1,625 s each on 16 vCPUs (AMD EPYC, Intel Xeon).", "RPBE single point on a slab in our DFT code, with a search for lower electronic states, 2 runs (154 to 207 atoms): 1,118 to 1,822 s each on 16 vCPUs (AMD EPYC, Intel Xeon).", "rev-vdW-DF2 force constants of an adsorbate by finite differences in our DFT code, 9 runs (207 atoms): 2,600 to 9,805 s each on 16 vCPUs (Intel Xeon)."]}